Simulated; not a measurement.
{"formula": "Bi6AuO12", "space_group": "R-3", "property": "band gap", "method": {"name": "HSE06, without phonons or spin–orbit coupling", "program": "dft", "known_error": "In our tests HSE06 and r²SCAN disagreed on which magnets are half-metals, as on Co₂MnSi and Co₂FeSi, and we have no test of one spin's gap against measurement."}, "notes": ["HSE06 exaggerates a metal's splitting of the spins, and can make a half-metal of one that really has no such gap, or no moments.", "The calculation keeps the crystal's symmetry, so it could miss a gap that needs orbitals or charges to order, or atoms to pair.", "The remaining notes are on the crystal's structure and ground state.", "Without a U, r²SCAN can turn an insulating oxide or halide with moments into a metal.", "r²SCAN can give a metal moments that are too large, or that the real one lacks, and can choose the wrong order."], "structure": {"cell": {"a": 10.279, "c": 9.402}, "sites": [["Bi", "18f", 0.0487, 0.2449, 0.6586], ["Au", "3a", 0, 0, 0], ["O", "18f", 0.0392, 0.2058, 0.3895], ["O", "18f", 0.0471, 0.1855, 0.8856]], "relaxed_in": "r²SCAN", "starting_structure": "a calculated one from the Alexandria database"}, "values": {"band_gap_eV": 0.0, "gap_of_one_spin_eV": 2.01}, "ground_state": {"method": "r²SCAN", "program": "dft", "energy_above_hull_meV_per_atom": 103, "band_gap_eV": 0.0, "band_gap_with_spin_orbit_eV": 0.0, "magnetic_order": "ferromagnetic"}, "notes_on_the_results": {"notes": ["It is a half-metal in HSE06: the majority spin has a gap of 2.01 eV, with the Fermi level about 0.2 eV above the gap's lower edge.", "In r²SCAN it isn't a half-metal.", "The remaining notes are on the crystal's structure and ground state.", "The ground state's Fermi level lies about 0.1 eV below a gap of about 1.1 eV, with 1 hole between them for every 19 atoms."]}, "run_times": {"this_property": ["HSE06 single point with band energies (19 atoms, 4×4×4 k-mesh, bands at 9 k-points, spin-polarised): 62 s on 16 vCPUs (AMD EPYC)."]}}